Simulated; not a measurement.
{"formula": "Pd8PtAl2", "space_group": "C2/m", "property": "plasma frequency and Fermi velocity", "method": {"name": "r²SCAN", "program": "The DFT code and BoltzTraP2 26.3.1", "known_error": "In our tests on 28 metals, its plasma frequencies missed the measured ones by 13% in the median and were mostly too high, most of all in the magnets Fe and FeSn, at 1.7 and 2.6 times the measured."}, "notes": ["BoltzTraP2 interpolated the bands from 2684 irreducible k-points. The sums over the Fermi surface are at 300 K, without spin–orbit coupling. The plasma frequency is Drude's, unscreened. All electrons are taken to have one mean free path λ, which isn't calculated. Correlations that make electrons heavier are left out."], "values": {"plasma_frequency_eV": 3.2, "rms_fermi_velocity_1e5_m_per_s": 2.67, "resistivity_times_mean_free_path_1e-16_ohm_m2": 16.2, "lowest_plasma_frequency_eV": 2.87, "highest_plasma_frequency_eV": 3.52, "resistivity_times_mean_free_path_along_best_axis_1e-16_ohm_m2": 13.5, "resistivity_times_mean_free_path_along_worst_axis_1e-16_ohm_m2": 19.9}, "structure": {"cell": {"a": 13.963, "b": 3.927, "c": 6.078, "beta": 104.69}, "sites": [["Pd", "4i", 0.0918, 0, 0.4505], ["Pd", "4i", 0.183, 0, 0.9111], ["Pd", "4i", 0.2721, 0, 0.3651], ["Pd", "4i", 0.4559, 0, 0.2637], ["Pt", "2a", 0, 0, 0], ["Al", "4i", 0.3632, 0, 0.8176]], "relaxed_in": "r²SCAN", "starting_structure": "a calculated one from the Alexandria database"}, "ground_state": {"method": "r²SCAN", "program": "dft", "energy_above_hull_meV_per_atom": 27, "magnetic_order": "none"}, "notes_on_the_results": {"notes": ["The plasma frequency is 3.52 eV at 28° from the normal to the ab plane, 3.18 along b and 2.87 at 7° from [10−1], with a root mean square of 3.20. On their own k-mesh, these sums have 0.80 states per eV and atom at the Fermi level.", "The resistivity times λ is 13.5 × 10⁻¹⁶ Ω m² at 20° from the normal to the ab plane, 16.4 along b and 19.9 along [10−1], with a harmonic mean of 16.2."]}, "run_times": {"this_property": ["r²SCAN single point with band energies, 10 runs (11 atoms, 315 k-points): from 9 s (bands at 128 k-points) to 42 s (bands at 320 k-points) on 16 vCPUs, summing to 3.0 min.", "BoltzTraP2, band interpolation and Boltzmann transport, 4 runs (11 atoms, 8 bands): from 5 s (128 irreducible k-points) to 33 s (2,684 irreducible k-points) on 4 vCPUs (Intel Xeon), summing to 52 s.", "Together these used 51 vCPU-minutes."]}}